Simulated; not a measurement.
{"material": "amorphous SiO₂/largely crystalline HfO₂ with an oxide layer of 75% Zr and 25% Ti", "family": "dipole layers between amorphous silica and largely crystalline hafnia", "design": {"dopant": "Zr", "codopant": "Ti", "share": 25}, "added_cations_1e14_per_cm2": {"Ti": 1.81, "Zr": 5.44}, "method": "Learned potentials made this structure. NEP89 quenched the two films, and PET-MAD relaxed them, and then, with every mass set to 25 u, melted the middle of the stack at 5000 K, held it at 3200 K for 4.5 ps, cooled it to 1400 K in 9 ps and then to 100 K, and relaxed it. r²SCAN at 500 eV (PAW, Γ point, dipole correction) then relaxed it for up to 12 steps, towards 0.12 eV/Å. Atoms tagged 0 stayed where the potentials put them, and those tagged 2 moved as one body. The undoped stacks' and crystalline oxides' values were calculated beforehand in the DFT code, with the same PAW files. A threshold shift is the vacuum step of a blank, which is the same stack with a layer of HfO₂, less this stack's.", "check_against_measurements": "This method missed its check: for six elements, differences between mean shifts were 0.32 V off, where 0.25 was allowed and predicting no change gives 0.44. That supports a large change's direction, and not its size. The other quantities are unchecked. Measured with Ti alone, in other stacks: about +0.25 V for 1 nm of its oxide (Maeng et al., Applied Physics Letters 96, 082905, 2010). No measured shift was compared for Zr.", "limits": "There is no silicon channel, gate metal or fixed charge, and the layer was put at the interface by hand. The potentials have no explicit long-range electrostatics. PET-MAD's energies favour large dipoles more than r²SCAN's do, so it probably exaggerates differences between layers. The slab's free faces can set its gap. The melt's height is fixed by an assumed volume for each oxide, which the added thickness mostly repeats.", "note": "This is one small glass. Its step scatters from glass to glass by 0.6 to 1.2 V, depending on the layer, so only the mean of many is a prediction. A state's shares are as the DFT code divides it among the atoms, and another division would give other shares.", "zero_of_the_shifts": "The blank only adds HfO₂ to HfO₂, which should shift nothing, yet its vacuum step lies 0.26 ± 0.05 V from that of the stack with no layer, for an unknown cause. So the zero of these shifts is unsure by about that much, and those from the blank were mostly more negative than the measured ones. This layer's mean shift is negative from the blank and positive from the stack with no layer, so the calculation doesn't show which way it moves a threshold.", "threshold_shift_of_all_cells_V": {"mean": -0.047, "standard_error": 0.061, "cells": 127, "mean_from_the_stack_with_no_layer": 0.218}, "r2SCAN": {"vacuum_step_hafnia_less_silica_eV": -3.036, "slab_gap_eV": 3.665, "highest_filled_state_shares": {"Si": 0.0, "O": 0.94, "Hf": 0.02, "Zr": 0.02, "Ti": 0.01}, "lowest_empty_state_shares": {"Si": 0.0, "O": 0.22, "Hf": 0.09, "Zr": 0.07, "Ti": 0.62}, "threshold_shift_V": 1.342, "largest_force_left_eV_per_angstrom": 0.871, "dopants": {"Ti": {"effective_coordination_number": 4.77, "oxygen_bond_angstrom": 1.9, "share_of_its_oxygens_on_Si": 0.2, "share_of_its_oxygens_on_Hf": 0.4}, "Zr": {"effective_coordination_number": 5.11, "oxygen_bond_angstrom": 2.063, "share_of_its_oxygens_on_Si": 0.23, "share_of_its_oxygens_on_Hf": 0.54}}, "Si_O_Si_bridges": 44, "oxygens_on_one_Si": 8, "O_O_bonds": 0}, "structure_from_the_learned_potentials": {"cell_angstrom": [10.5, 10.5, 29.0], "elements": "Si O O O O O Si O O O O O Si Si O Si O O O Si O O O Si O Si Si Si O O Si Si O Si Si Si O O O Si Si O Si O O Si O O O O O Si O Si O O O O Si O Si O Si O O O O O O O O O O O O O O O Hf Hf O O O O O Hf Hf Hf Hf O O O O O O O Hf O Hf Hf O Hf O Hf Hf O O O O O Hf O O O O O O Hf O O O Hf O O Hf Hf O Hf O O Hf O Hf Hf O Hf O O O O O O Hf Hf O O O Zr O O O O Zr O Zr O O O Zr O Zr O O O O Ti Ti Zr", "tags": "110111110011111110000100100001110110001000001000001010101010001011100111111222121221212111212211212222212221112112122112121111122212212211122211111111111111111111111111", "positions_angstrom": [[10.124, 1.733, 11.635], [0.35, 0.355, 12.037], [5.498, 1.942, 7.659], [5.444, 8.296, 11.792], [8.547, 1.784, 12.068], [3.659, 8.037, 9.804], [2.613, 6.884, 9.284], [1.142, 6.358, 12.47], [8.62, 5.064, 6.56], [3.021, 6.167, 7.866], [4.327, 1.034, 12.277], [8.18, 4.019, 10.77], [5.051, 8.747, 10.291], [7.451, 2.972, 11.772], [4.371, 9.466, 14.823], [0.625, 9.778, 13.2], [6.477, 5.984, 11.164], [2.45, 4.68, 5.657], [6.457, 4.384, 7.888], [3.416, 8.642, 6.12], [3.221, 0.674, 7.299], [8.236, 5.953, 9.094], [1.993, 8.897, 6.916], [6.089, 3.212, 6.837], [9.358, 6.403, 14.141], [8.752, 9.887, 7.182], [2.376, 6.126, 6.351], [6.188, 8.374, 7.671], [5.011, 3.895, 5.834], [3.848, 1.894, 9.792], [2.55, 5.664, 12.033], [4.936, 1.288, 10.842], [9.232, 0.253, 5.882], [8.003, 5.624, 10.655], [10.122, 6.881, 12.744], [0.744, 7.982, 7.443], [3.233, 3.182, 7.652], [9.786, 8.64, 7.354], [1.16, 7.584, 8.98], [7.53, 5.58, 7.675], [8.826, 3.444, 6.461], [0.48, 1.343, 7.5], [0.002, 1.269, 5.94], [3.533, 9.895, 5.09], [2.532, 5.725, 10.406], [3.462, 3.5, 6.053], [7.404, 2.807, 5.989], [4.726, 8.61, 7.054], [8.807, 0.345, 8.501], [3.287, 2.171, 5.146], [0.673, 3.917, 14.742], [3.953, 1.818, 8.201], [0.351, 2.962, 12.361], [2.821, 0.724, 5.693], [2.555, 4.221, 12.739], [9.991, 2.781, 5.533], [6.219, 2.253, 10.985], [9.069, 2.975, 8.003], [5.573, 6.74, 12.289], [6.768, 6.92, 7.253], [9.789, 1.638, 8.56], [0.836, 6.633, 6.513], [1.475, 3.263, 13.492], [7.237, 9.408, 7.008], [5.165, 10.34, 10.167], [10.312, 1.883, 10.04], [9.112, 6.396, 11.557], [3.229, 7.18, 5.439], [1.272, 0.677, 5.179], [10.238, 8.487, 12.795], [7.056, 3.84, 13.077], [6.212, 8.307, 9.266], [6.781, 5.58, 16.166], [9.016, 5.303, 20.215], [9.02, 1.974, 20.316], [10.112, 5.373, 23.861], [2.055, 5.379, 23.9], [7.623, 3.631, 22.092], [2.271, 1.91, 18.305], [0.907, 0.123, 23.481], [8.994, 8.747, 20.227], [10.149, 3.622, 21.903], [2.056, 8.872, 23.9], [8.709, 7.02, 18.273], [4.856, 5.385, 23.842], [10.364, 0.036, 19.879], [3.487, 8.877, 22.365], [10.324, 3.676, 19.813], [2.396, 5.382, 18.621], [8.229, 3.137, 15.351], [4.858, 1.884, 23.843], [3.75, 1.927, 20.188], [10.149, 7.125, 21.904], [4.898, 7.129, 21.883], [1.003, 1.925, 19.856], [6.229, 8.959, 19.599], [8.74, 5.38, 22.388], [3.734, 8.968, 20.228], [8.739, 1.88, 22.388], [0.907, 7.125, 23.482], [7.625, 7.132, 22.092], [6.148, 0.133, 23.475], [4.856, 8.882, 23.839], [10.193, 7.038, 19.767], [0.908, 3.624, 23.482], [2.369, 0.125, 22.082], [4.896, 3.628, 21.887], [7.077, 9.786, 14.877], [6.678, 0.55, 17.506], [3.553, 3.64, 18.268], [6.149, 3.632, 23.475], [4.032, 7.137, 15.502], [3.547, 7.133, 18.38], [7.296, 5.382, 23.905], [3.598, 0.217, 18.265], [2.371, 3.628, 22.085], [10.112, 8.881, 23.86], [7.851, 8.903, 18.238], [1.032, 3.853, 18.029], [2.058, 1.874, 23.9], [6.428, 8.137, 17.11], [6.149, 7.132, 23.472], [6.244, 5.747, 19.304], [8.83, 0.131, 18.672], [5.033, 7.225, 19.766], [7.655, 5.184, 17.898], [1.278, 7.123, 15.055], [3.488, 1.877, 22.368], [7.299, 1.884, 23.91], [7.621, 0.134, 22.093], [5.032, 3.586, 19.684], [7.296, 8.884, 23.906], [3.487, 5.38, 22.368], [4.982, 0.158, 19.753], [2.368, 7.128, 22.081], [8.739, 8.883, 22.386], [9.36, 5.236, 16.433], [2.2, 9.47, 13.485], [8.987, 3.478, 18.215], [4.896, 0.13, 21.887], [10.116, 1.874, 23.856], [10.147, 0.121, 21.901], [10.256, 7.046, 16.212], [7.726, 1.877, 18.683], [1.08, 5.397, 20.099], [6.461, 3.482, 18.213], [0.939, 6.852, 17.938], [5.834, 8.098, 15.252], [1.018, 0.039, 18.224], [1.002, 8.713, 19.893], [2.244, 1.959, 14.01], [9.579, 8.915, 16.73], [3.815, 0.774, 14.094], [4.004, 6.298, 12.457], [7.81, 4.976, 14.587], [6.244, 1.754, 20.018], [3.81, 5.346, 20.216], [1.239, 1.756, 16.541], [2.408, 8.928, 18.422], [9.229, 1.259, 16.489], [10.162, 3.201, 16.298], [0.063, 10.392, 14.6], [6.372, 6.701, 13.712], [5.309, 1.672, 15.041], [2.031, 9.218, 16.428], [0.136, 0.066, 16.376], [2.745, 8.266, 15.015], [7.105, 1.071, 15.56]]}, "structure_after_r2SCAN": {"cell_angstrom": [10.5, 10.5, 29.0], "elements": "Si O O O O O Si O O O O O Si Si O Si O O O Si O O O Si O Si Si Si O O Si Si O Si Si Si O O O Si Si O Si O O Si O O O O O Si O Si O O O O Si O Si O Si O O O O O O O O O O O O O O O Hf Hf O O O O O Hf Hf Hf Hf O O O O O O O Hf O Hf Hf O Hf O Hf Hf O O O O O Hf O O O O O O Hf O O O Hf O O Hf Hf O Hf O O Hf O Hf Hf O Hf O O O O O O Hf Hf O O O Zr O O O O Zr O Zr O O O Zr O Zr O O O O Ti Ti Zr", "tags": "110111110011111110000100100001110110001000001000001010101010001011100111111222121221212111212211212222212221112112122112121111122212212211122211111111111111111111111111", "positions_angstrom": [[9.973, 1.553, 11.639], [0.101, 0.102, 11.966], [5.498, 1.942, 7.659], [5.32, 8.093, 11.848], [8.389, 1.629, 12.044], [3.604, 7.867, 9.866], [2.527, 6.785, 9.297], [1.049, 6.184, 12.566], [8.62, 5.064, 6.56], [3.021, 6.167, 7.866], [3.84, 0.761, 12.223], [7.875, 3.746, 10.569], [4.982, 8.588, 10.327], [7.274, 2.795, 11.738], [3.938, 9.625, 15.122], [0.334, 9.466, 13.077], [6.398, 5.841, 11.109], [2.45, 4.68, 5.657], [6.457, 4.384, 7.888], [3.416, 8.642, 6.12], [3.221, 0.674, 7.299], [8.223, 5.88, 9.122], [1.993, 8.897, 6.916], [6.089, 3.212, 6.837], [9.232, 6.196, 14.199], [8.752, 9.887, 7.182], [2.376, 6.126, 6.351], [6.188, 8.374, 7.671], [5.011, 3.895, 5.834], [3.782, 1.813, 9.78], [2.42, 5.458, 12.011], [4.679, 1.092, 10.919], [9.232, 0.253, 5.882], [7.887, 5.37, 10.611], [9.979, 6.593, 12.756], [0.744, 7.982, 7.443], [3.233, 3.182, 7.652], [9.786, 8.64, 7.354], [1.119, 7.558, 8.98], [7.53, 5.58, 7.675], [8.826, 3.444, 6.461], [0.48, 1.343, 7.5], [0.002, 1.269, 5.94], [3.533, 9.895, 5.09], [2.312, 5.606, 10.389], [3.462, 3.5, 6.053], [7.404, 2.807, 5.989], [4.726, 8.61, 7.054], [8.807, 0.345, 8.501], [3.287, 2.171, 5.146], [0.564, 3.758, 14.865], [3.953, 1.818, 8.201], [0.18, 2.68, 12.532], [2.821, 0.724, 5.693], [2.359, 4.01, 12.722], [9.991, 2.781, 5.533], [5.957, 2.007, 11.25], [9.069, 2.975, 8.003], [5.471, 6.502, 12.262], [6.768, 6.92, 7.253], [9.789, 1.638, 8.56], [0.836, 6.633, 6.513], [1.327, 3.101, 13.59], [7.237, 9.408, 7.008], [5.023, 10.18, 10.248], [10.251, 1.854, 10.079], [9.032, 5.898, 11.64], [3.229, 7.18, 5.439], [1.272, 0.677, 5.179], [9.91, 8.203, 12.661], [6.986, 3.784, 12.983], [6.159, 8.253, 9.276], [6.508, 4.976, 16.215], [8.608, 4.938, 20.265], [8.534, 1.561, 20.347], [9.665, 4.969, 23.938], [1.608, 4.975, 23.977], [7.176, 3.227, 22.169], [1.776, 1.501, 18.389], [0.46, -0.281, 23.558], [8.514, 8.335, 20.31], [9.702, 3.218, 21.98], [1.609, 8.468, 23.977], [8.615, 6.673, 18.212], [4.41, 4.981, 23.919], [9.701, -0.306, 19.878], [3.04, 8.473, 22.442], [9.867, 3.285, 19.856], [2.02, 4.997, 18.681], [8.246, 2.921, 15.067], [4.411, 1.48, 23.92], [3.203, 1.491, 20.339], [9.702, 6.721, 21.981], [4.451, 6.725, 21.96], [0.492, 1.546, 19.932], [5.652, 8.748, 19.356], [8.293, 4.976, 22.465], [3.24, 8.527, 20.318], [8.293, 1.476, 22.464], [0.46, 6.721, 23.559], [7.178, 6.728, 22.169], [5.701, -0.271, 23.552], [4.41, 8.478, 23.916], [9.864, 6.677, 19.858], [0.462, 3.22, 23.559], [1.922, -0.279, 22.159], [4.45, 3.224, 21.964], [6.617, 9.953, 14.296], [6.291, 1.015, 16.979], [3.121, 3.19, 18.362], [5.703, 3.228, 23.552], [3.86, 7.162, 14.868], [3.163, 6.774, 18.373], [6.85, 4.978, 23.982], [3.067, -0.161, 18.359], [1.925, 3.224, 22.162], [9.665, 8.477, 23.936], [7.4, 8.32, 18.261], [0.62, 3.512, 18.121], [1.612, 1.47, 23.977], [6.381, 8.092, 16.598], [5.703, 6.728, 23.549], [6.209, 6.293, 18.924], [8.072, -0.307, 18.671], [4.576, 6.922, 19.782], [7.401, 4.919, 17.934], [1.137, 6.864, 15.236], [3.042, 1.473, 22.445], [6.853, 1.48, 23.987], [7.174, -0.27, 22.17], [4.499, 3.064, 19.836], [6.85, 8.48, 23.983], [3.041, 4.976, 22.444], [4.393, -0.263, 19.856], [1.922, 6.724, 22.157], [8.292, 8.479, 22.463], [9.087, 4.947, 16.452], [1.873, 9.015, 13.305], [8.604, 3.092, 18.18], [4.449, -0.274, 21.963], [9.67, 1.47, 23.933], [9.701, -0.283, 21.978], [10.012, 6.77, 16.244], [7.217, 1.601, 18.594], [0.732, 5.01, 20.185], [6.15, 3.512, 18.82], [0.666, 6.544, 18.05], [5.579, 8.301, 14.854], [0.433, -0.304, 18.303], [0.509, 8.394, 19.965], [2.137, 1.851, 14.192], [9.275, 8.612, 16.72], [3.827, 0.889, 14.15], [3.949, 5.943, 12.334], [7.589, 4.835, 14.577], [5.686, 1.262, 19.865], [3.572, 4.982, 20.217], [0.948, 1.413, 16.588], [1.867, 8.533, 18.43], [8.986, 0.964, 16.422], [9.934, 2.92, 16.278], [-0.169, 10.038, 14.522], [6.261, 6.533, 13.702], [5.349, 1.985, 14.617], [1.601, 8.986, 16.501], [-0.164, -0.292, 16.319], [2.429, 8.166, 14.923], [7.052, 1.176, 15.192]]}, "run_times": ["melt and quench of 2 cells with the learned potential PET-MAD, 64 runs (168 atoms): 2,771 to 4,837 s each on 4 vCPUs (AMD EPYC, Intel Xeon).", "r²SCAN relaxation, 128 runs (168 atoms): 106 to 725 s each on 16 vCPUs (AMD EPYC, Intel Xeon).", "HSE06 single point, 4 runs (168 atoms): 511 to 561 s each on 16 vCPUs (AMD EPYC)."]}